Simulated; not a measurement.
{"formula": "Y2MgIn", "space_group": "Fm-3m", "property": "plasma frequency and Fermi velocity", "method": {"name": "r²SCAN", "program": "The DFT code and BoltzTraP2 26.3.1", "known_error": "In our tests on 28 metals, its plasma frequencies missed the measured ones by 13% in the median and were mostly too high, most of all in the magnets Fe and FeSn, at 1.7 and 2.6 times the measured."}, "notes": ["BoltzTraP2 interpolated the bands from 73 irreducible k-points. The sums over the Fermi surface are at 300 K, without spin–orbit coupling. The plasma frequency is Drude's, unscreened. All electrons are taken to have one mean free path λ, which isn't calculated. Correlations that make electrons heavier are left out."], "structure": {"cell": {"a": 7.52}, "sites": [["Y", "8c", 0.25, 0.25, 0.25], ["Mg", "4a", 0, 0, 0], ["In", "4b", 0.5, 0.5, 0.5]], "relaxed_in": "r²SCAN", "starting_structure": "a calculated one from the Open Quantum Materials Database"}, "values": {"plasma_frequency_eV": 2.84, "rms_fermi_velocity_1e5_m_per_s": 3.51, "resistivity_times_mean_free_path_1e-16_ohm_m2": 22.6}, "ground_state": {"method": "r²SCAN", "program": "dft", "energy_above_hull_meV_per_atom": 0, "magnetic_order": "none"}, "notes_on_the_results": {"notes": ["On their own k-mesh, these sums have 0.67 states per eV and atom at the Fermi level."]}, "run_times": {"this_property": ["r²SCAN single point with band energies, 3 runs (4 atoms, 432 k-points): from 6 s (bands at 35 k-points) to 13 s (bands at 320 k-points) on 4 vCPUs (AMD EPYC), summing to 26 s.", "BoltzTraP2, band interpolation and Boltzmann transport, 2 runs (4 atoms, 3 bands): 3 s (35 irreducible k-points) and 4 s (73 irreducible k-points) on 4 vCPUs (AMD EPYC).", "Together these used 2.2 vCPU-minutes."]}}